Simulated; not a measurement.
{"formula": "MgCd2S3", "space_group": "Imm2", "property": "Pockels effect", "method": {"name": "r²SCAN perturbation theory for χ⁽²⁾, the Raman tensors, the Born charges and the vibrations at Γ, in a clamped cell at 0 K and at low optical frequency", "program": "The DFT code, with our own scripts for combining those by Veithen, Gonze and Ghosez's formula", "known_error": "In our tests on ten bulk crystals with gaps over 1.5 eV in r²SCAN, a main entry was typically 16% from the measured one and 0.6 to 1.3 times it, but three or four times off against films of AlN and GaN, and other entries were rougher."}, "notes": ["r is in Voigt's notation, with x, y and z along a, b and c. Symmetry gives the entries that aren't listed, and all change sign in the inverted crystal.", "Each largest value is over all polarisations of the light and directions of the field. The field's sense, which isn't given, is the one that makes r positive, and its parts' signs follow that.", "A field E changes the refractive index n by −n³rE/2.", "The remaining notes are on the crystal's structure and ground state.", "The gap in r²SCAN is typically 20 to 30% too narrow, by our tests."], "values": {"largest_r_pm_per_V": 2.82, "largest_n3r_pm_per_V": 29.7, "largest_n3r_over_the_permittivity_along_the_field_pm_per_V": 3.72, "of_the_largest_r": {"light_polarised": "at θ = 55° from z and φ = 0° from x", "field": "at θ = 55° from z and φ = 0° from x", "electrons_part_pm_per_V": 1.81, "ions_part_pm_per_V": 1.01, "clamped_permittivity_along_the_field": 7.99, "vibrations_that_give_most": [{"frequency_cm-1": 88, "part_pm_per_V": 0.49, "kinetic_energy": "45% on S, 38% on Mg and 18% on Cd"}, {"frequency_cm-1": 240, "part_pm_per_V": 0.17, "kinetic_energy": "82% on S and 17% on Cd"}, {"frequency_cm-1": 187, "part_pm_per_V": 0.14, "kinetic_energy": "39% on S, 38% on Cd and 23% on Mg"}]}, "r_pm_per_V": {"r13": 2.43, "r51": 2.43, "r42": -2.24, "r23": -2.12, "r33": 0.05}, "electrons_parts_pm_per_V": {"r13": 1.57, "r51": 1.58, "r42": -1.57, "r23": -1.57, "r33": -0.02}, "ions_parts_pm_per_V": {"r13": 0.87, "r51": 0.85, "r42": -0.66, "r23": -0.55, "r33": 0.07}, "refractive_indices_for_light_polarised": {"along a": 2.194, "along b": 2.188, "along c": 2.185}}, "structure": {"cell": {"a": 4.107, "b": 12.308, "c": 5.796}, "sites": [["Mg", "2a", 0, 0, 0], ["Cd", "4d", 0, 0.3347, 0.0031], ["S", "2b", 0, 0.5, 0.2676], ["S", "4d", 0, 0.162, 0.2444]], "relaxed_in": "r²SCAN", "starting_structure": "a calculated one from the Alexandria database"}, "ground_state": {"method": "r²SCAN", "program": "dft", "energy_above_hull_meV_per_atom": 12, "magnetic_order": "none"}, "notes_on_the_results": {"notes": ["The electrons' response keeps r²SCAN's own gap, which is about 2.2 eV on its k-mesh, though a mesh can miss the band edges. The cell is clamped, as above its acoustic resonances, so the part that a piezoelectric strain adds is left out.", "The product n³r is largest for about the same light and field as r.", "The ratio of n³r to the clamped permittivity along the field is largest for about the same light and field as r."]}, "run_times": {"this_property": ["r²SCAN DFPT Raman tensors and χ⁽²⁾ with their ground state (6 atoms, 72 k-points, 576-point k-mesh for the density and further k-points of its own for the field's response): 3.0 min on 16 vCPUs (AMD EPYC).", "r²SCAN DFPT Γ-point phonons, permittivity and Born charges with their ground state (6 atoms, 120 k-points, further k-points of its own for the field's response): 30 s on 16 vCPUs (AMD EPYC).", "Together these used 55 vCPU-minutes."]}}